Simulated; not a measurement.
{"title": "the first reaction of Cl₂ near the Si–Ge dimer bond of (*GeH)(*Si)₂SiH, on Si₀.₅Ge₀.₅(100)-(2×1), with one H on each dimer atom, at site 6", "sort": "an etchant's first reaction at a bond", "process": "chemical etching, by neutral molecules or atoms in a vacuum, with no ions, light or solvent", "equation": "the surface + Cl₂(g) → Cl (on a further Ge50) + Cl (on a further Si53), with the surface's Ge50–Si53 parted", "notation": "A star marks an atom that is bound to the rest of the solid, a dot a dangling bond, and (g) one molecule or atom in the gas.", "surface": "Si₀.₅Ge₀.₅(100)-(2×1), with one H on each dimer atom.", "molecules": ["Cl₂, chlorine"], "method": {"slab": "The slab was cut from the bulk crystal, with 7 atomic layers and an H-capped back. The lowest 2 layers and their H are held. For this record DFT relaxed all but the 32 held atoms of the slab's 80 (Ge₂₈Si₂₈H₂₄), in a periodic cell of 11.07 by 11.07 Å at 90° (1.22 nm²) that is 27.5 Å high. The cell's sides and the held atoms' places were set beforehand, with our DFT code, another plane-wave PAW code.", "dft": "Plane-wave PAW DFT in VASP 6.6.1, with a cutoff of 500 eV, a 2×2 mesh of k-points shifted from Γ by 0.5 and 0.5 of a step, Gaussian smearing of 0.01 eV and a dipole correction. Each gas is one molecule in a box, at the same cutoff. The PAW datasets are VASP's Cl_h, Ge_GW, Ge_d, H_GW and Si, whose projectors are applied in real space on slabs. Of an element's two, the one with the d shell as valence is for its atoms in the bonds that the search named, those that leave, those bound to N, O or F before the step, and a gas's. Structures were converged on r²SCAN+rVV10's own forces, to 0.03 eV/Å unless a doubt says otherwise, by our optimiser, in which a learned potential only chooses the next point. Each energy is then a single point from a fresh start, with its total moment held at a whole number. Where a closed shell on a slab had orbitals that polarise easily, or a narrow gap, a start with opposed moments was tried too, and a triplet if that won, if the gap was narrow or, in r²SCAN+rVV10, if one atom had filled and empty levels close together. A molecule with a small gap was tried at other total moments. Other methods began from r²SCAN+rVV10's moments, and on a slab kept an open shell's total. The lowest state is given, and that search can miss a lower one. The values in HSE06-D3(BJ), rev-vdW-DF2 and RPBE are such single points on r²SCAN+rVV10's structures, and not those methods' own minima or saddles. RPBE has no dispersion term, so can put a state that dispersion binds, as it does a large adsorbed molecule, far too high. Short launches in RPBE start each run, seed its spins, and print the charges of r²SCAN+rVV10's orbitals, which they then hold still. Their energies and forces, of which VASP can warn, aren't used. HSE06's exact exchange is on VASP's coarser grid (PRECFOCK = Fast), which by an estimate puts about 1% of such cases off by 0.02 to 0.05 eV, or over 10% of a small value.", "search": "Paths were searched with the potential PET-MAD (PET-MAD-S 1.6, learned from r²SCAN without spin), with D3(BJ) added. From 3 choices of reacting atoms it relaxed 110 poses with the bonds half made, tried to climb from 16 of them to saddles, and drove the bonds from 10 other starts, and found 11 paths, repeats included. The choices were of these sorts: end on; side on. 4 of the lowest paths were then tried in DFT. The record gives one that runs downhill from the gas if there is one, and otherwise the lowest, preferring those without side reactions. Each saddle has a negative curvature in DFT, and was followed down on both sides. A lower path, or another reaction altogether, may exist. Any barrier between the gas and the path's start wasn't searched for in DFT. Beside those counts, a second search from 40 new starts, with another learned potential, offered DFT no further path. Paths that begin after some other reaction were refused. DFT also relaxed an adsorbed form that an earlier search had met on this surface, for this step or another. That gave the adsorbed complex.", "zero_point_terms": "They are harmonic, from the vibrations of 8 atoms at and around the reacting bonds, with all the others held. DFT's are from central differences of 0.03 Å, which soften the turning of an X–H, so that a free H₂'s or HF's reads up to about 200i cm⁻¹. "}, "known_errors": ["Where 17 saddles from the same search were set against experiments, mostly for small molecules on silicon and metals, r²SCAN+rVV10's energy from the gas was off by 0.38 eV on average (70% of their mean size), and too low in 16. Against seven measured activation energies of eliminations from silanes, halodisilanes and germanes in the gas, r²SCAN+rVV10 with zero-point terms was off by 0.18 eV on average (8%), and missed our mark on the changes between like reactions (0.28 eV off, or about 100% of their mean size). On those molecules ωB97M-V (7%) and CCSD(T) (5%) met our marks. The highest step of one atom's removal didn't predict the measured activation energies of eight whole etches of Si and SiO₂, and missed our mark. Three of those, all by halogens or their atoms, had a stage for which no path to a stable product was found, and the other five were off by 0.8 eV on average (about 80%). These checks, and any counts of repeated searches, are from calculations in our DFT code, another code. The quickest 26 of 28 steps that were searched afresh in both codes had the same sort of outcome, though in one a search found only a part of the path. Their r²SCAN+rVV10 barriers and other energies differed by a mean 0.018 eV (under 2%), and by at most 0.05 eV but for two reaction energies (0.13 and 0.28 eV), whose searches probably found different products. The other 2 weren't compared.", "In a random 44 steps with a whole barrier, a harder search from another seed moved that by a mean 0.04 eV (3%), and lowered no highest saddle by over 0.05 eV, but in two it found only a barrier 0.3 or 0.5 eV (5 or 48%) higher. Of eight with a partial or stray path, it lowered one by 1.05 eV (75% of those barriers' mean). Of 11 with no barrier, it gave a saddle in one. ", "Energies are electronic ones, extrapolated to no smearing, with no zero-point, thermal or entropy terms and no spin–orbit coupling. They hold for this slab and coverage, and the slab's size wasn't varied for this case.", "Only this bond was searched, so the etchant may react more easily at another. "], "doubts": ["The alloy is one random arrangement, with each layer half Ge and every dimer Si–Ge, whereas Ge gathers at a real face.", "Some of these results are doubtful; see the notes after them."], "reacting_bonds": {"mechanism_searched": "A search for the cleavage of just this bond found no path from the whole etchant and surface. So this one asked only for one Cl–Cl bond's parting beside it, and the equation tells what followed. A further try then did find a path for that cleavage, which has a record of its own.", "how_the_search_began": "end on", "bonds_to_break": ["Cl81–Cl82"], "pairs_that_the_search_drew_together": ["Si55–Cl81"]}, "outcome": "One saddle was found on the path.", "values": [{"quantity": "barrier", "definition": "The energy of the saddle less that of the adsorbed complex. The path itself starts 0.05 eV above the latter, and no barrier between those two was calculated.", "eV": {"r²SCAN+rVV10": 0.35, "HSE06-D3(BJ)": 0.56, "rev-vdW-DF2": 0.24, "RPBE": 0.36}}, {"quantity": "saddle's energy from the gas", "definition": "The energy of the saddle less that of the reactants apart. It's negative where the saddle lies below the gas's level.", "eV": {"r²SCAN+rVV10": 0.04, "HSE06-D3(BJ)": 0.27, "rev-vdW-DF2": -0.12, "RPBE": 0.43}}, {"quantity": "reverse barrier", "definition": "The energy of the saddle less that of the path's end.", "eV": {"r²SCAN+rVV10": 3.24, "HSE06-D3(BJ)": 3.44, "rev-vdW-DF2": 2.84, "RPBE": 2.75}}, {"quantity": "largest rise", "definition": "Each method's own largest rise from one state to a later one, between the reactants and the products, among the states that it calculated. In r²SCAN+rVV10 it's from the adsorbed complex to the saddle.", "eV": {"r²SCAN+rVV10": 0.35, "HSE06-D3(BJ)": 0.56, "rev-vdW-DF2": 0.24, "RPBE": 0.43}}, {"quantity": "adsorption energy", "definition": "The energy of the adsorbed complex less that of the reactants apart. It's negative where the gas binds, before it reacts. Only places near the reacting sites were searched.", "eV": {"r²SCAN+rVV10": -0.3, "HSE06-D3(BJ)": -0.3, "rev-vdW-DF2": -0.36, "RPBE": 0.07}}, {"quantity": "reaction energy", "definition": "The energy of the path's end less that of the reactants apart. It's negative where the step releases energy. The product is the minimum in which this path ends, and may not be the lowest.", "eV": {"r²SCAN+rVV10": -3.2, "HSE06-D3(BJ)": -3.17, "rev-vdW-DF2": -2.96, "RPBE": -2.31}}], "states": {"about": "All of these are r²SCAN+rVV10's, unless a key names another method. An atom's number is its place in the cell, and a bonded neighbour is any atom within about 1.3 times the sum of the covalent radii, which at a saddle can be a mere contact. Energies count from the surface before the step, with any arriving gas far away. An imaginary wavenumber is from DFT's curvature along a direction that the optimiser's model gave, so its size is roughly a lower limit. Stiff vibrations are the harmonic ones above 1300 cm⁻¹, of the atoms around the reacting bonds alone. A slab's gap and edges are those of the whole thin slab at its k-points, surface states and underside included, so they aren't the material's own. Those points omit Γ, so they can overstate even the slab's gap, and serve only to compare states. Where a molecule has no bound empty level, its LUMO is a state of its box. The dipole is the whole cell's, and is positive where its positive end is on top. Bader's charges are left out where their basins were doubtful, and on a slab with covalent bonds between like atoms, where their signs can mislead. Hirshfeld's are on another scale, and are usually several times smaller. ", "in_order": [{"state": "the surface before the step", "is": "a minimum", "stiff_vibrations_per_cm": [2058, 2155], "bonded_neighbours_Å": {"Si55": "H79 1.49, Si47 2.35, Si48 2.36, Ge54 2.46"}, "hirshfeld_charges_e": {"Si55": 0.07}, "gap_eV": {"r²SCAN+rVV10": 1.68, "HSE06-D3(BJ)": 2.07}, "band_edges_from_the_vacuum_eV": {"r²SCAN+rVV10": {"highest_filled": -5.06, "lowest_empty": -3.38}, "HSE06-D3(BJ)": {"highest_filled": -5.24, "lowest_empty": -3.17}}, "dipole_e_Å": 0.01}, {"state": "the arriving gas", "is": "a molecule of Cl₂", "lengths_Å": {"Cl81–Cl82": 1.99}, "bonded_neighbours_Å": {"Cl81": "Cl82 1.99", "Cl82": "Cl81 1.99"}, "hirshfeld_charges_e": {"Cl81": 0.0, "Cl82": 0.0}, "homo_lumo_gap_eV": {"r²SCAN+rVV10": 3.5, "HSE06-D3(BJ)": 4.8}}, {"state": "the adsorbed complex", "is": "a minimum off the path, the lowest that was found with the gas whole, which may lie at another site", "energy_eV": -0.3, "lengths_Å": {"Cl81–Cl82": 2.06, "Cl82–H76": 2.05, "Cl82–Ge52": 3.26}, "stiff_vibrations_per_cm": [2062, 2186], "bonded_neighbours_Å": {"Ge52": "H76 1.58, Ge44 2.44, Ge45 2.45, Si49 2.46", "H76": "Ge52 1.58", "Cl81": "Cl82 2.06", "Cl82": "Cl81 2.06"}, "hirshfeld_charges_e": {"Ge52": 0.06, "H76": -0.06, "Cl81": -0.04, "Cl82": 0.02}, "gap_eV": {"r²SCAN+rVV10": 1.15, "HSE06-D3(BJ)": 1.74}, "dipole_e_Å": -0.18}, {"state": "the path's start", "is": "a minimum", "energy_eV": -0.26, "lengths_Å": {"Cl81–Cl82": 2.01, "Si55–Cl81": 3.71}}, {"state": "the saddle", "is": "a saddle", "energy_eV": 0.04, "lengths_Å": {"Cl81–Cl82": 2.28, "Si55–Cl81": 3.58}, "stiff_vibrations_per_cm": [2101, 2184], "bonded_neighbours_Å": {"Si55": "H79 1.49, Si47 2.35, Si48 2.36, Ge54 2.46", "Cl81": "Cl82 2.28, Si53 2.52, Ge50 2.70", "Cl82": "Cl81 2.28"}, "hirshfeld_charges_e": {"Si55": 0.07, "Cl81": 0.03, "Cl82": -0.19}, "gap_eV": {"r²SCAN+rVV10": 0.87, "HSE06-D3(BJ)": 1.27}, "dipole_e_Å": -0.57, "other_bonds_since_the_reactants": "Ge50–Cl81 and Si53–Cl81 formed"}, {"state": "the path's end", "is": "a minimum", "energy_eV": -3.2, "lengths_Å": {"Cl81–Cl82": 3.24, "Si55–Cl81": 4.39}, "stiff_vibrations_per_cm": [2072, 2169], "bonded_neighbours_Å": {"Si55": "H79 1.49, Si47 2.35, Si48 2.36, Ge54 2.46", "Cl81": "Ge50 2.18", "Cl82": "Si53 2.06"}, "hirshfeld_charges_e": {"Si55": 0.08, "Cl81": -0.14, "Cl82": -0.1}, "gap_eV": {"r²SCAN+rVV10": 1.69, "HSE06-D3(BJ)": 2.09}, "dipole_e_Å": -0.26, "other_bonds_since_the_reactants": "Ge50–Cl81 and Si53–Cl82 formed, and Ge50–Si53 parted"}]}, "structures": {"about": "Positions in Å of the reacting groups and the atoms that hold them, with the vacuum along +z. The minima and saddles are r²SCAN+rVV10's. The slab is periodic in its plane, so two bonded atoms may be printed a cell apart.", "the path's start": "Si47 -1.28 9.61 13.94; Si48 1.46 12.35 13.82; Ge50 -2.26 7.77 15.12; Si53 -0.54 6.03 15.14; Ge54 2.26 8.88 15.15; Si55 0.51 10.61 15.09; H79 0.18 11.06 16.47; Cl81 -0.69 8.56 17.95; Cl82 0.82 9.16 19.14", "the saddle": "Si47 -1.28 9.62 13.94; Si48 1.45 12.35 13.84; Ge50 -2.40 7.89 15.16; Si53 -0.43 5.97 15.26; Ge54 2.28 8.88 15.15; Si55 0.52 10.59 15.11; H79 0.18 11.01 16.49; Cl81 -0.47 7.74 17.04; Cl82 0.66 8.68 18.79", "the path's end": "Si47 -1.30 9.69 13.91; Si48 1.45 12.35 13.81; Ge50 -2.93 8.46 15.14; Si53 0.36 5.14 15.17; Ge54 2.27 8.90 15.16; Si55 0.51 10.61 15.10; H79 0.16 11.04 16.48; Cl81 -1.98 7.44 16.82; Cl82 0.24 5.12 17.22"}, "notes_on_the_results": {"doubts": ["By the path's end, Ge50–Si53 parted too. The search didn't ask for that, and the energies include it.", "Another proposed path, which might be lower, came to nothing in DFT. It reacted in another way first."]}, "run_times": ["search for the step's paths with the learned potential PET-MAD and D3(BJ), 2 runs (82 atoms): 910 to 1,742 s each on 16 vCPUs (AMD EPYC, Intel Xeon).", "starts for a second search with the learned potential PET-MAD and D3(BJ), 2 runs (82 atoms): 171 to 242 s each on 8 vCPUs (AMD EPYC, Intel Xeon).", "searches for saddles and their ends with a learned potential, and not DFT, 2 runs (82 atoms): 32 to 109 s each on one shared H100.", "search for the lowest product with the learned potential PET-MAD and D3(BJ) (82 atoms): 152 s on 16 vCPUs (AMD EPYC).", "search for open lines to the bond with the learned potential PET-MAD and D3(BJ) (82 atoms): 347 s on 16 vCPUs (Intel Xeon).", "first guesses at the step's saddles with the learned potential PET-MAD and D3(BJ) (82 atoms): 279 s on 16 vCPUs (AMD EPYC).", "relaxations with a learned potential, and not DFT (82 atoms): 16 s on one shared H100.", "checks of the proposed structures with the learned potential PET-MAD and D3(BJ) (82 atoms): 16 s on 8 vCPUs (Intel Xeon).", "search for an intact product with the learned potential PET-MAD and D3(BJ) (82 atoms): 315 s on 16 vCPUs (AMD EPYC).", "single points of a molecule or a capped cluster in HSE06-D3(BJ), ωB97M-V, r²SCAN+rVV10, in a triple-zeta basis, in PySCF, 3 runs (23 to 25 atoms): 233 to 372 s each on 16 vCPUs (Intel Xeon).", "single points of a molecule or a capped cluster in HSE06-D3(BJ), ωB97M-V, r²SCAN+rVV10, in a triple-zeta basis, in PySCF (2 atoms): 11 s on 8 vCPUs (Intel Xeon)."]}